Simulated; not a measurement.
{"formula": "La4CoCu2", "space_group": "C2/m", "property": "a calculation that gave no result", "of": {"calculation": "the spins' linear response", "settings": {"transition": "Curie", "functional": "r2SCAN"}}, "method": {"name": "the spins' linear response, for the crystal as relaxed in r²SCAN", "program": "dft"}, "notes": ["The remaining notes are on the crystal's structure and ground state.", "r²SCAN puts the magnetic metals Cr, Fe and Co too low in energy beside many of their compounds, so one that has been made can seem unstable, most of all where that element is among its competing phases.", "r²SCAN can give a metal moments that are too large, or that the real one lacks, and can choose the wrong order."], "structure": {"cell": {"a": 14.185, "b": 4.399, "c": 6.255, "beta": 101.58}, "sites": [["La", "4i", 0.1494, 0, 0.8114], ["La", "4i", 0.4175, 0, 0.73], ["Co", "2a", 0, 0, 0], ["Cu", "4i", 0.237, 0, 0.388]], "relaxed_in": "r²SCAN", "starting_structure": "a calculated one from the Alexandria database"}, "ground_state": {"method": "r²SCAN", "program": "dft", "energy_above_hull_meV_per_atom": 86, "magnetic_order": "ferromagnetic", "kind_of_order_is_decided_in_this_method": false}, "notes_on_the_results": {"notes": ["The calculation in r²SCAN gave no ordering temperature. The response couldn't be completed, as happens where a moment dies on the finer mesh or the state is unstable, so there are no values."]}, "run_times": {"this_calculation": ["r²SCAN single point (7 atoms, 80 k-points, spin-polarised, light settings): 32 s on 4 vCPUs (Intel Xeon).", "r²SCAN single point with exchange couplings, stopped by an error (7 atoms, 576 k-points, spin-polarised): 3.3 min on 16 vCPUs (Intel Xeon).", "Together these used 54 vCPU-minutes."]}}